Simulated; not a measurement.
{"title": "SiH₃* → SiH₂* + H*, at the two atoms of one dimer (C–SiH₃ and bare C) on otherwise H-covered diamond(001)-2×1", "sort": "decomposition of an adsorbed fragment", "process": "epitaxy on diamond from the vapour, or its doping, pretreatment or contamination", "equation": "SiH₃* → SiH₂* + H*", "surface": "H-covered diamond(001)-2×1: rows of dimers, eight to a cell. Each dangling bond bears H, except at the reacting site. The site is the two atoms of one dimer (C and C), of which the first bears SiH₃ and the second nothing. What it costs to uncover a site isn't counted. In the equation, * marks a group on the surface.", "series": [{"series": "decomposition of an adsorbed fragment, as the reaction changes (crystal: diamond; face: (001)-2×1; cover of the other sites: H; site: the two atoms of one dimer; other atom's group: nothing)", "what_changes": "the reaction", "here": "SiH₃* → SiH₂* + H*, at the two atoms of one dimer (C–SiH₃ and bare C)"}, {"series": "decomposition of an adsorbed fragment, as the crystal changes (reaction: SiH₃* → SiH₂* + H*; face: (001)-2×1; cover of the other sites: H; site: the two atoms of one dimer; other atom's group: nothing)", "what_changes": "the crystal", "here": "diamond, at the two atoms of one dimer (C–SiH₃ and bare C)"}, {"series": "decomposition of an adsorbed fragment, as the face changes (reaction: SiH₃* → SiH₂* + H*; crystal: diamond; cover of the other sites: H; other atom's group: nothing)", "what_changes": "the face", "here": "(001)-2×1, at the two atoms of one dimer (C–SiH₃ and bare C)"}], "method": {"slab": "The slab has 7 atomic layers, and was built at the bulk's r²SCAN+rVV10 lattice constants. Its lowest two layers are held, as is the underside's ending of H on dimers. The top's reconstruction and cover were chosen, and weren't tested against others. For this record DFT relaxed all but the 48 held atoms of the slab's 146 (SiC₁₁₂H₃₃), in a periodic cell of 10.06 by 10.06 Å at 90° (1.01 nm²) that is 22.5 Å high.", "dft": "Plane-wave PAW DFT in our DFT code, with a cutoff of 510 eV (around which the plane waves fade out), a 2×2 mesh of k-points shifted from Γ by 0.5 and 0.5 of a step, Gaussian smearing of 0.02 eV and a dipole correction. Structures were converged on r²SCAN+rVV10's own forces, to 0.03 eV/Å unless a doubt says otherwise, by our optimiser, in which a learned potential only chooses the next point. Each energy is then a single point with a search for lower electronic states, magnetic ones included. The values in HSE06-D3(BJ), rev-vdW-DF2, RPBE and ωB97M-V are such single points on r²SCAN+rVV10's structures, and not those methods' own minima or saddles. RPBE has no dispersion term, so can put a state that dispersion binds, as it does a large adsorbed molecule, far too high.", "search": "Paths were searched with the potential PET-MAD (PET-MAD-S 1.6, learned from r²SCAN without spin), with D3(BJ) added. From 1 choice of reacting atoms it relaxed 98 poses with the bonds half made, tried to climb from 4 of them to saddles, and drove the bonds from 10 other starts, and found 10 paths, repeats included. One of the lowest paths was then tried in DFT. Each saddle has a negative curvature in DFT, and was followed down on both sides. A lower path, or another reaction altogether, may exist.", "clusters": "A value “on a cluster” is the slab's in ωB97M-V, plus the named method's less ωB97M-V's on C4H11Si, which is cut from each structure around the reacting atoms, with H on its 8 cut bonds. A gas is its own cluster. Those runs are our DFT code's, all-electron and scalar-relativistic, with the functionals in x2c-TZVPPall with added diffuse functions, and with no counterpoise correction. CCSD(T) is on restricted Hartree–Fock orbitals, with a frozen core and frozen natural orbitals, in x2c-TZVPPall, and MP2 adds the step to x2c-QZVPPall with diffuse functions, without extrapolating. Whatever the cluster leaves out, such as most of a molecule's binding by dispersion, stays the hybrid's. As a test of the cut, the change from r²SCAN+rVV10 to ωB97M-V in the barrier differs by 0.01 eV between cluster and slab, or 1% of that value.", "zero_point_terms": "They are harmonic, from the vibrations of 8 atoms at and around the reacting bonds, with all the others held. Each is for r²SCAN+rVV10's own states, and needn't suit a method whose value is between others."}, "known_errors": ["This sort of step missed our check against measurements. Against a barrier that we estimated from the measured lifetime of SiH₃ on Si(001) and an assumed prefactor, with zero-point terms added and the lowest of our mechanisms, r²SCAN+rVV10 was 0.34 eV too low (36% of its size). On the same structures the error was 0.34 eV (37%) in HSE06-D3(BJ), 0.53 eV (56%) in rev-vdW-DF2, 0.40 eV (43%) in RPBE.", "In 94 random steps of this kind, a second search with two to four times the tries found a path more than 0.1 eV lower, or one with no barrier, in 6, where barriers averaged 1.0 eV. Six slower ones hadn't ended, and neither search can find a mechanism that wasn't among its routes.", "On our structures, mostly of non-metals, VASP's single points repeated 133 of r²SCAN+rVV10's barriers to 0.008 eV on average (1% of their mean size), and 159 reaction energies to 0.012 eV (1%). A finer k-mesh moved such values by under 0.01 eV on average (under 1%), and by 0.17 eV at most.", "Energies are electronic ones, extrapolated to no smearing, with no zero-point, thermal or entropy terms and no spin–orbit coupling. They hold for this slab and coverage, and the slab's size wasn't varied for this case."], "reacting_bonds": {"site_and_mechanism": "the group's H moves to a surface C atom that is bonded to its site", "bonds_to_form": ["H145–C7"], "bonds_to_break": ["Si143–H145"]}, "outcome": "One saddle was found on the path.", "values": [{"quantity": "barrier", "definition": "The energy of the saddle less that of the surface before the step.", "eV": {"r²SCAN+rVV10": 0.95, "CCSD(T) on a cluster": 1.08, "HSE06-D3(BJ)": 0.97, "rev-vdW-DF2": 0.82, "RPBE": 0.86, "ωB97M-V": 1.08}, "agreement": "The slab's 4 methods with dispersion span 0.26 eV, or 27% of r²SCAN+rVV10's value.", "zero_point_term_to_add_eV": {"r²SCAN+rVV10": -0.08}}, {"quantity": "reverse barrier", "definition": "The energy of the saddle less that of the path's end.", "eV": {"r²SCAN+rVV10": 1.51, "CCSD(T) on a cluster": 1.7, "HSE06-D3(BJ)": 1.63, "rev-vdW-DF2": 1.45, "RPBE": 1.43, "ωB97M-V": 1.65}, "agreement": "The slab's 4 methods with dispersion span 0.20 eV, or 13% of r²SCAN+rVV10's value.", "zero_point_term_to_add_eV": {"r²SCAN+rVV10": -0.16}}, {"quantity": "reaction energy", "definition": "The energy of the path's end less that of the surface before the step. It's negative where the step releases energy. The product is the minimum in which this path ends, and may not be the lowest.", "eV": {"r²SCAN+rVV10": -0.56, "CCSD(T) on a cluster": -0.62, "HSE06-D3(BJ)": -0.65, "rev-vdW-DF2": -0.62, "RPBE": -0.58, "ωB97M-V": -0.57}, "agreement": "The slab's 4 methods with dispersion agree on the sign, and span 0.09 eV, or 16% of r²SCAN+rVV10's value. RPBE, without dispersion, has the same sign as r²SCAN+rVV10.", "zero_point_term_to_add_eV": {"r²SCAN+rVV10": 0.08}}, {"quantity": "reaction energy to the lowest product found", "definition": "The same equation's energy, to the lowest product of a separate search over sites and conformers, which a learned potential proposed and DFT relaxed. No path to that product was calculated. This case's series take this value. Its route or site, before it relaxed: the group's H moves to a surface C atom that is bonded to its site. In it C7 is bonded to H145, C27, C23 and C6; Si143 is bonded to H144, H146 and C6; H145 is bonded to C7.", "eV": {"r²SCAN+rVV10": -0.63, "HSE06-D3(BJ)": -0.72, "rev-vdW-DF2": -0.7, "RPBE": -0.64, "ωB97M-V": -0.65}, "agreement": "The slab's 4 methods with dispersion agree on the sign, and span 0.09 eV, or 14% of r²SCAN+rVV10's value. RPBE, without dispersion, has the same sign as r²SCAN+rVV10."}], "rate_constants": {"about": "log₁₀ of rates in s⁻¹ over one saddle at one site, by harmonic transition-state theory. Each takes its method's energies, and r²SCAN+rVV10's quantum vibrations of the atoms that the zero-point terms cover, with those under 50 cm⁻¹ raised to that. The spread is that of the methods with dispersion. It isn't the whole error, since tunnelling, other paths, anharmonic motion and the other atoms' entropy are left out. None is given where a barrier is too low for the theory, or from a molecule that the method binds by under 3kT. They haven't been checked against measurements, and aren't rates of growth or etching.", "tables": [{"of": "From the surface before the step over the saddle.", "rates": [{"celsius": 700, "log10_per_second": {"r²SCAN+rVV10": 8.2, "CCSD(T) on a cluster": 7.5, "HSE06-D3(BJ)": 8.1, "rev-vdW-DF2": 8.9, "RPBE": 8.7, "ωB97M-V": 7.5}, "spread_in_decades": 1.4}, {"celsius": 900, "log10_per_second": {"r²SCAN+rVV10": 9.0, "CCSD(T) on a cluster": 8.4, "HSE06-D3(BJ)": 8.9, "rev-vdW-DF2": 9.6, "RPBE": 9.4, "ωB97M-V": 8.4}, "spread_in_decades": 1.2}, {"celsius": 1100, "log10_per_second": {"r²SCAN+rVV10": 9.6, "CCSD(T) on a cluster": 9.1, "HSE06-D3(BJ)": 9.5, "rev-vdW-DF2": 10.0, "RPBE": 9.9, "ωB97M-V": 9.1}, "spread_in_decades": 0.9}]}, {"of": "Backwards from the path's end over the saddle.", "rates": [{"celsius": 700, "log10_per_second": {"r²SCAN+rVV10": 5.8, "CCSD(T) on a cluster": 4.8, "HSE06-D3(BJ)": 5.2, "rev-vdW-DF2": 6.1, "RPBE": 6.2, "ωB97M-V": 5.0}, "spread_in_decades": 1.3}, {"celsius": 900, "log10_per_second": {"r²SCAN+rVV10": 7.0, "CCSD(T) on a cluster": 6.2, "HSE06-D3(BJ)": 6.5, "rev-vdW-DF2": 7.3, "RPBE": 7.4, "ωB97M-V": 6.4}, "spread_in_decades": 1.1}, {"celsius": 1100, "log10_per_second": {"r²SCAN+rVV10": 7.9, "CCSD(T) on a cluster": 7.2, "HSE06-D3(BJ)": 7.5, "rev-vdW-DF2": 8.2, "RPBE": 8.2, "ωB97M-V": 7.4}, "spread_in_decades": 1.0}]}]}, "states": {"about": "All of these are r²SCAN+rVV10's, unless a key names another method. An atom's number is its place in the cell, and a bonded neighbour is any atom within about 1.3 times the sum of the covalent radii, which at a saddle can be a mere contact. Energies count from the surface before the step, with any arriving gas far away. An imaginary wavenumber is from DFT's curvature along a direction that the optimiser's model gave, so its size is a lower limit. Stiff vibrations are the harmonic ones above 1300 cm⁻¹, of the atoms around the reacting bonds alone. Atoms' moments are Hirshfeld's. A slab's gap and edges are those of the whole thin slab at its k-points, surface states and underside included, so they aren't the material's own. Those points omit Γ, so they can overstate even the slab's gap, and serve only to compare states. The dipole is the whole cell's, and is positive where its positive end is on top.", "in_order": [{"state": "the surface before the step", "is": "a minimum", "energy_eV": 0.0, "lengths_Å": {"H145–C7": 2.95, "Si143–H145": 1.49}, "stiff_vibrations_per_cm": [2203, 2208, 2215], "bonded_neighbours_Å": {"C7": "C27 1.51, C23 1.51, C6 1.60", "Si143": "H144 1.48, H146 1.48, H145 1.49, C6 1.91", "H145": "Si143 1.49"}, "bader_charges_e": {"C7": -0.09, "Si143": 2.77, "H145": -0.7}, "moments_muB": {"cell": 1.0, "C7": 0.63}, "gap_eV": {"r²SCAN+rVV10": 2.63, "HSE06-D3(BJ)": 3.35}, "band_edges_from_the_vacuum_eV": {"r²SCAN+rVV10": {"highest_filled": -4.6, "lowest_empty": -1.97}, "HSE06-D3(BJ)": {"highest_filled": -5.04, "lowest_empty": -1.68}}, "dipole_e_Å": -0.11}, {"state": "the path's start", "is": "a minimum", "energy_eV": -0.02, "lengths_Å": {"H145–C7": 2.91, "Si143–H145": 1.48}}, {"state": "the saddle", "is": "a saddle", "energy_eV": 0.95, "lengths_Å": {"H145–C7": 1.6, "Si143–H145": 1.66}, "angles_deg": {"Si143–H145–C7": 100}, "imaginary_wavenumber_per_cm": 1524, "stiff_vibrations_per_cm": [1634, 2125, 2196], "bonded_neighbours_Å": {"C7": "C27 1.52, C23 1.52, C6 1.62", "Si143": "H146 1.49, H144 1.50, H145 1.66, C6 1.90", "H145": "Si143 1.66"}, "bader_charges_e": {"C7": -0.11, "Si143": 2.47, "H145": -0.4}, "moments_muB": {"cell": 1.0, "C7": 0.39, "Si143": 0.3}, "gap_eV": {"r²SCAN+rVV10": 1.79, "HSE06-D3(BJ)": 2.35}, "dipole_e_Å": -0.12}, {"state": "the path's end", "is": "a minimum", "energy_eV": -0.56, "lengths_Å": {"H145–C7": 1.1, "Si143–H145": 2.62}, "stiff_vibrations_per_cm": [2181, 2204, 3001], "bonded_neighbours_Å": {"C7": "H145 1.10, C27 1.54, C23 1.54, C6 1.65", "Si143": "H146 1.49, H144 1.49, C6 1.90", "H145": "C7 1.10"}, "bader_charges_e": {"C7": 0.0, "Si143": 2.09, "H145": -0.03}, "moments_muB": {"cell": 1.0, "Si143": 0.72}, "gap_eV": {"r²SCAN+rVV10": 2.31, "HSE06-D3(BJ)": 2.78}, "dipole_e_Å": -0.09}]}, "structures": {"about": "Positions in Å of the reacting groups and the atoms that hold them, with the vacuum along +z. The slab is periodic in its plane, so two bonded atoms may be printed a cell apart. The minima and saddles are r²SCAN+rVV10's.", "the path's start": "C6 4.24 3.77 12.23; C7 5.83 3.77 12.10; C23 6.21 2.50 11.39; C27 6.21 5.05 11.39; Si143 3.90 3.64 14.10; H144 2.63 2.96 14.46; H145 5.00 2.86 14.72; H146 3.89 4.97 14.76", "the saddle": "C6 4.22 3.77 12.20; C7 5.84 3.77 12.12; C23 6.21 2.50 11.39; C27 6.21 5.05 11.39; Si143 4.32 3.72 14.10; H144 3.47 2.73 14.83; H145 5.92 3.59 13.70; H146 4.12 5.03 14.76", "the path's end": "C6 4.23 3.77 12.23; C7 5.88 3.77 12.17; C23 6.20 2.50 11.38; C27 6.20 5.05 11.38; Si143 3.89 3.67 14.10; H144 2.52 3.43 14.60; H145 6.34 3.77 13.16; H146 4.47 4.84 14.82"}, "run_times": ["relaxations with the learned potential PET-MAD and D3(BJ) (146 atoms): 43 s on 8 vCPUs (AMD EPYC).", "search for the step's paths with the learned potential PET-MAD and D3(BJ) (146 atoms): 922 s on 16 vCPUs (AMD EPYC).", "r²SCAN+rVV10 relaxation in our DFT code, with the learned potential PET-MAD choosing the steps, 4 runs (146 atoms): 240 to 309 s each on 16 vCPUs (AMD EPYC, Intel Xeon).", "r²SCAN+rVV10 single point in our DFT code, with a search for lower electronic states, 7 runs (146 atoms): 94 to 370 s each on 16 vCPUs (AMD EPYC, AMD EPYC 9755, Intel Xeon).", "r²SCAN+rVV10 search for saddles and their ends in our DFT code, with the learned potential PET-MAD choosing the steps (146 atoms): 1,630 s on 16 vCPUs (Intel Xeon).", "search for the lowest product with the learned potential PET-MAD and D3(BJ) (146 atoms): 243 s on 16 vCPUs (Intel Xeon).", "rev-vdW-DF2 single point in our DFT code, with a search for lower electronic states, 2 runs (146 atoms): 162 to 167 s each on 16 vCPUs (AMD EPYC 9755, Intel Xeon).", "RPBE single point in our DFT code, with a search for lower electronic states, 2 runs (146 atoms): 78 to 94 s each on 16 vCPUs (Intel Xeon).", "HSE06-D3(BJ) single point in our DFT code, with a search for lower electronic states, 2 runs (146 atoms): 17 s each on one H100.", "ωB97M-V single point in our DFT code, with a search for lower electronic states, 2 runs (146 atoms): 36 to 37 s each on one H100.", "rev-vdW-DF2 single points on 2 structures in our DFT code, with a search for lower electronic states (146 atoms): 304 s on 16 vCPUs (Intel Xeon).", "RPBE single points on 2 structures in our DFT code, with a search for lower electronic states (146 atoms): 256 s on 16 vCPUs (Intel Xeon).", "HSE06-D3(BJ) single points on 2 structures in our DFT code, with a search for lower electronic states (146 atoms): 32 s on one H100.", "ωB97M-V single points on 2 structures in our DFT code, with a search for lower electronic states (146 atoms): 69 s on one H100.", "r²SCAN+rVV10 force constants by finite differences in our DFT code, 3 runs (146 atoms): 556 to 636 s each on 16 vCPUs (AMD EPYC).", "single points of a molecule or a capped cluster in HSE06-D3(BJ), ωB97M-V, r²SCAN+rVV10, in a triple-zeta basis, in our DFT code, 3 runs (16 atoms): 11 to 19 s each on 8 vCPUs (AMD EPYC 9755).", "CCSD(T) of a molecule or a capped cluster in a triple-zeta basis, with MP2 in a quadruple-zeta one, in our DFT code, 3 runs (16 atoms): 127 to 171 s each on 8 vCPUs (AMD EPYC, AMD EPYC 9755)."]}